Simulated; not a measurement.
{"property": "adsorption energy", "adsorbate": "Ir(EtCp)(cod)", "adsorbate_name": "(1,5-cyclooctadiene)(ethylcyclopentadienyl)iridium", "adsorbate_formula": "C15H21Ir", "surface": "bare Cu(111)", "series": ["Adsorption of Ir(EtCp)(cod) on the metals, nitrides and oxides that meet in selective deposition, changing the surface"], "definition": "The energy of the slab with one adsorbate, less those of the relaxed clean slab and the free adsorbate, so that a negative one means binding. It has no zero-point, thermal or spin–orbit term.", "method": "Plane-wave PAW DFT, with a dipole correction and Gaussian smearing of 0.2 eV, extrapolated to none. r²SCAN+rVV10 relaxed the slabs at a cutoff of 570 eV with a shifted 2×2 mesh, and their energies are single points with a shifted 3×3 mesh. rev-vdW-DF2 and vdW-DF2 each relaxed the lowest structure and its references again, with no search of its own (so a looser form may be lower in it) and with the slab scaled to its own lattice, at 510 eV (570 for vdW-DF2). The free adsorbate is in a box, at Γ with 0.01 eV of smearing, relaxed from a conformer that the learned potential OrbMol chose. The DFT code's cutoffs are the middle of a smooth edge, and its single points have its search for lower electronic states. The slab's runs have no spin.", "slab": "The slab was cut from the bulk crystal, with 4 atomic layers. The lowest 2 are held at the bulk's places. Its pattern was then repeated in a wider cell. Its cell has 108 Cu, and one adsorbate on one side, which is 0.67 per nm².", "search": "The learned potential PET-MAD with D3 and another learned potential proposed poses from 240 starts and 48 further moves. DFT took a few steps in 14 trials, and went on to relax 4. The search was for the whole molecule, and didn't look for its reactions, whose products may lie much lower. A further search with PET-MAD, from 80 more starts, let the molecule's ligands slip on its metal, and DFT's trials include its best whole poses. Starts were put in contact, so a barrier may lie between the gas and a structure here.", "known_errors": "Against 16 measured energies of NH₃ and small organic molecules on Cu, Ag, Au and Pt, r²SCAN+rVV10 failed our check. It missed them by 0.22 eV on average (31% of their mean), always binding too strongly, and changes between like cases by 0.22 eV (42%). The other methods' errors in the energies were 11% in rev-vdW-DF2, 34% in vdW-DF2 and 55% in RPBE (4 cases). None of those adsorbates had Ir. Against the RPA on its own structures, on Cu, Ru, Mo and TiN, r²SCAN+rVV10 bound molecules more strongly by 0.42 eV on average (44%, in 38 cases), and atoms and radicals by 0.45 eV (12%, in 17). rev-vdW-DF2 did so by 21% and 13%. In 70 random cases, two searches that were at least as thorough as this one differed by over 0.05 eV in five (by up to 1.2 eV, or about 50%), and in a sixth only one of them found a minimum with the molecule whole. So a lower structure is missed in a few per cent or more. In 25 cases, 1.3 to 2 times the area moved the energy by 0.02 eV on average (1%), and 0.19 at most. On ten metallic faces two more held layers moved CO's and O's energies by 0.06 eV on average (2%), and by 0.13 at most.", "adsorption_energy_eV": {"r²SCAN+rVV10": -1.23, "rev-vdW-DF2": -0.93, "vdW-DF2": -0.75}, "agreement": "The 3 functionals agree on the sign. They span 0.48 eV, or 39% of r²SCAN+rVV10's value.", "log10_of_the_desorption_rate_per_s": {"about": "Only an estimate, which takes the binding energy for the barrier. Its prefactor of 1e16 per second is assumed, and could be off by two or three powers of ten. Each 0.1 eV of error in the energy is about another, and r²SCAN+rVV10 mostly binds too strongly, so the true rate is probably higher, and may lie outside the range. A reaction may come first.", "150 °C": {"r²SCAN+rVV10": 1, "range_over_the_functionals": [1, 7]}, "300 °C": {"r²SCAN+rVV10": 5, "range_over_the_functionals": [5, 9]}}, "in_r²SCAN+rVV10": {"geometry": {"about": "A bond here is a distance within 0.4 Å of the sum of two covalent radii, or 0.3 Å with H, and a partial one within about 0.7 Å.", "binding": "Its H is near enough to the surface's Cu for a long or partial bond.", "bonds_to_the_surface": {"adsorbate H (which had bonds to 1 C) to surface Cu": {"ang": [2.13], "bond_index_ICOBI": [0.03]}}, "height_of_its_lowest_C_over_the_outermost_Cu_ang": 2.84, "its_most_changed_bonds_free_and_adsorbed_ang": {"C–H": [[1.089, 1.107], [1.089, 1.104], [1.094, 1.103], [1.099, 1.107]], "Ir–C": [[2.111, 2.099], [2.109, 2.119], [2.101, 2.091], [2.231, 2.225]]}, "largest_move_in_the_slab_but_for_H_ang": {"Cu": 0.03}, "shortest_distance_to_its_periodic_images_ang": 5.29}, "parts_of_the_energy_eV": {"straining_the_slab": 0.01, "straining_the_adsorbate": 0.03, "between_its_periodic_images_without_the_slab": -0.01, "joining_the_two_in_those_shapes": -1.26}, "rVV10's_term_within_the_whole_eV": -0.82, "bader_charges_e": {"net_on_the_adsorbate's_atoms": -0.02, "at_its_closest_bonds_before_and_after": {"adsorbate H (which had bonds to 1 C)": [-0.02, -0.03], "surface Cu": [-0.03, 0.02]}}, "dipole_of_the_free_adsorbate_debye": 1.11, "work_function_clean_and_covered_eV": [4.94, 4.13], "d_band_centre_of_the_clean_site_from_the_fermi_level_eV": {"Cu": -2.6}, "other_relaxed_structures": [{"binding": "Its H is near enough to the surface's Cu for a long or partial bond.", "closest_bonds": ["adsorbate H (which had bonds to 1 C) to surface Cu, 2.05 Å"], "energy_from_the_same_zero_eV": -1.18}], "structure": {"about": "In Å, from the slab's nearest atom, with z along the outward normal.", "cell_ang": [[13.081, 0.0, 0.0], [-6.541, 11.329, 0.0], [0.0, 0.0, 30.0]], "adsorbate": ["Ir -0.66 -1.05 4.47", "C -2.79 -1.07 3.83", "C -2.53 0.29 4.21", "C -2.62 1.47 3.31", "C -1.64 2.60 3.62", "C -2.16 0.27 5.58", "C -2.22 -1.09 6.05", "C -2.66 -1.92 4.97", "H -3.11 -1.38 2.84", "H -2.47 1.13 2.28", "H -3.65 1.85 3.33", "H -1.81 3.02 4.61", "H -1.76 3.41 2.89", "H -0.61 2.24 3.56", "H -1.87 1.12 6.17", "H -2.02 -1.41 7.06", "H -2.85 -2.98 5.01", "C 1.89 -2.80 4.54", "C 1.21 -3.09 3.20", "C 0.23 -2.00 2.84", "C 0.56 -0.59 2.83", "C 1.95 -0.07 3.15", "C 2.08 0.28 4.64", "C 1.11 -0.52 5.49", "C 0.99 -1.95 5.44", "H 2.12 -3.74 5.05", "H 2.84 -2.29 4.39", "H 1.96 -3.23 2.40", "H 0.65 -4.03 3.26", "H -0.55 -2.32 2.13", "H -0.02 0.05 2.13", "H 2.16 0.82 2.55", "H 2.71 -0.81 2.85", "H 1.84 1.34 4.77", "H 3.11 0.15 5.00", "H 0.88 -0.05 6.45", "H 0.68 -2.44 6.36"], "nearest_atoms_of_the_slab": ["Cu 0.00 0.00 0.00", "Cu -0.01 -2.54 0.00", "Cu -2.19 1.25 -0.02", "Cu 2.18 -3.80 -0.01", "Cu 2.19 1.26 -0.02", "Cu -2.20 -1.27 -0.03", "Cu -2.18 3.77 -0.01", "Cu 2.19 -1.27 -0.04", "Cu -2.19 -3.79 -0.01", "Cu -4.37 -0.01 -0.02", "Cu 0.00 2.52 -0.01", "Cu -4.37 2.51 -0.01", "Cu -4.37 -2.53 -0.01", "Cu 4.37 -0.01 -0.01", "Cu 4.36 -2.53 -0.01", "Cu -0.01 -5.06 -0.01", "Cu 0.00 5.02 -0.01", "Cu 4.36 2.51 -0.01", "Cu 4.36 -5.05 -0.01", "Cu 2.18 3.77 0.00"]}}, "as_the_other_functionals_relaxed_it": {"rev-vdW-DF2": {"lattice_longer_by_percent": 1.3, "distance_from_its_H_to_Cu_ang": 2.26}, "vdW-DF2": {"lattice_longer_by_percent": 5.4, "binding": "No atom of it is within bonding distance of the surface, and it has no ordinary hydrogen bond.", "distance_from_its_H_to_Cu_ang": 2.57}}, "orbital_levels_from_the_vacuum_eV": {"about": "An empty level within 1.2 eV of the vacuum is left out.", "r²SCAN+rVV10": {"free_adsorbate": {"highest_filled": -4.76}}}, "runs_below": "They are those on the slab with its adsorbate, and any that ran out of memory. The references' had like inputs, and are left out with their warnings. The first steps were stopped after six on purpose, which the DFT code can call a failure.", "run_times": ["relaxations with a learned potential, and not DFT (145 atoms): 44 s on one shared H100.", "search for poses with the learned potential PET-MAD-S 1.6.0 and D3, 2 runs (145 atoms): 1,940 to 2,148 s each on 16 vCPUs (AMD EPYC, Intel Xeon).", "r²SCAN+rVV10 first steps from several poses in the DFT code, 4 runs (145 atoms): 1,510 to 8,983 s each on 8 vCPUs (AMD EPYC, Intel Xeon).", "r²SCAN+rVV10 relaxation, 5 runs (145 atoms): 1,132 to 1,961 s each on 8 vCPUs (AMD EPYC).", "r²SCAN+rVV10 single point, 3 runs (145 atoms): 436 to 1,194 s each on 16 vCPUs (AMD EPYC, Intel Xeon).", "rev-vdW-DF2 relaxation (145 atoms): 1,077 s on 8 vCPUs (AMD EPYC).", "rev-vdW-DF2 single point (145 atoms): 81 s on 32 vCPUs (AMD EPYC).", "run in the DFT code that needed more memory: 150 s on 8 vCPUs (AMD EPYC).", "vdW-DF2 relaxation (145 atoms): 608 s on 16 vCPUs (AMD EPYC).", "vdW-DF2 single point (145 atoms): 156 s on 32 vCPUs (AMD EPYC)."]}